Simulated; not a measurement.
{"formula": "Ba3MgPt2O9", "space_group": "P6_3/mmc", "property": "lattice thermal conductivity", "of": {"temperature_K": 300}, "method": {"name": "the phonons' Boltzmann equation with three-phonon, four-phonon and isotope scattering but none by electrons or spins, and wave-like tunnelling between branches, on forces from r²SCAN", "program": "The DFT code, phono3py 4.13 and FourPhonon 1.3, with our own scripts for the force constants", "known_error": "In our test on six metals, against the lattice's part in published calculations that have the electrons' scattering, three came within 15% and three were about 2 to 4 times too high, and four carbides and nitrides that we checked for their high values were 4 to 9 times too high."}, "notes": ["The crystal is taken as perfectly ordered, and any mixing of its elements on one kind of site, as in a solid solution, would usually lower the conductivity, and greatly if their masses differ widely.", "The conductivity is a mean over directions, for the perfect lattice as it is at 0 K, whether or not that survives to this temperature.", "The force constants were fitted to the forces in 40 randomly displaced supercells, without the long-range forces of Born charges, which need a gap.", "The forces are those of the ferromagnetic state that was calculated, at 0 K. Heat that the spins carry is left out, and so is their scattering of phonons. That scattering would lower the lattice's part, above all where the spins are disordered.", "In r²SCAN the crystal has no gap, or one of under 0.1 eV. Heat that electrons carry, which is most of a good metal's, is left out, and so is their scattering of phonons. In our test, InAs, InSb and black phosphorus, whose calculated gaps are under 0.1 eV, came within 13% of their measured conductivities. Cu, TiC and θ-TaN came within 15% of the lattice's part in published calculations that have that scattering, but W was 4 times as high. Al was about 2 to 3.5 times as high as published even without it. TiN, HfN, TaC and NbC, which were checked for their high values, were 4 to 9 times as high as published lattice parts.", "The strongest bonds set the cubic forces' share, which says little of a loosely held atom.", "The carriers' medians are weighted by the heat that each mode carries, and that of the free path needn't be the product of the other two. These medians follow whichever modes still carry the heat, so more scattering can raise them.", "Branches are counted from the lowest at each wavevector.", "The phonons' mesh has 147 wavevectors, and a listed mode's share of the heat is that of all its equivalent wavevectors together. The modes nearest Γ also stand for the longer waves that the mesh misses, so their shares, and those of the lowest frequencies, depend on the mesh.", "Tunnelling between branches is in the conductivity, and is left out of the shares of the heat and of the medians.", "An element's sites are numbered in the order in which the structure lists them.", "The heat capacity and the diffusivity too are the vibrations' alone.", "The supercells' electrons are smeared by 0.2 eV, which weakens any anomaly that comes from the Fermi surface.", "Wavevectors q are in the reciprocal axes of the conventional cell.", "The values leave out spin–orbit coupling.", "The remaining notes are on the crystal's structure and ground state.", "Without a U, r²SCAN can turn an insulating oxide or halide with moments into a metal.", "r²SCAN can give a metal moments that are too large, or that the real one lacks, and can choose the wrong order."], "caution": "The crystal's structure or ground state is in some doubt; see the notes after the results.", "structure": {"cell": {"a": 5.774, "c": 14.391}, "sites": [["Ba", "2b", 0, 0, 0.25], ["Ba", "4f", "1/3", "2/3", 0.085], ["Mg", "2a", 0, 0, 0], ["Pt", "4f", "1/3", "2/3", 0.6549], ["O", "6h", 0.516, 0.032, 0.25], ["O", "12k", 0.1699, 0.3398, 0.5809]], "relaxed_in": "r²SCAN", "starting_structure": "a guess, made by putting other elements into another crystal's structure, and relaxing or resizing it with learned potentials"}, "values": {"conductivity_W_per_m_K": 3.2, "conductivity_by_axis_W_per_m_K": {"a": 3.2, "b": 3.2, "c": 3.3}, "isotopically_pure_conductivity_W_per_m_K": 3.3, "conductivity_in_100_nm_grains_W_per_m_K": 2.4, "frequency_below_which_heat_is_carried_in_100_nm_grains_cm-1": {"50%": 55, "90%": 174}, "percent_of_heat_by_the_lowest_three_branches_in_100_nm_grains": 48, "lattice_thermal_diffusivity_mm2_per_s": 1.3, "isochoric_heat_capacity_MJ_per_m3_K": 2.45, "heat_carriers": {"median_free_path_nm": 27, "median_speed_km_per_s": 2.4, "median_lifetime_ps": 11, "percent_of_heat_capacity_that_carries_half_the_heat": 0.77}, "frequency_below_which_heat_is_carried_cm-1": {"50%": 51, "90%": 124}, "percent_of_heat_by_frequency_cm-1": {"0 to 25": 4, "25 to 50": 44, "50 to 75": 31, "75 to 100": 7, "100 to 125": 3, "125 to 150": 2, "150 to 175": 1, "175 to 200": 1, "200 to 225": 1, "over 225": 5}, "percent_of_heat_by_branch": {"1": 14, "2": 21, "3": 17, "4": 7, "5": 17, "6": 1, "7 to 90": 23}, "modes_that_carry_the_most_heat": [{"branch": 3, "at": "q = (1/7, 0, 0)", "equivalent_wavevectors": 6, "frequency_cm-1": 46, "speed_km_per_s": 4.5, "lifetime_ps": 20, "percent_of_heat": 10.8}, {"branch": 5, "at": "q = (1/7, 0, 1/3)", "equivalent_wavevectors": 12, "frequency_cm-1": 55, "speed_km_per_s": 4.0, "lifetime_ps": 14, "percent_of_heat": 10.1}, {"branch": 5, "at": "q = (0, 0, 1/3)", "equivalent_wavevectors": 2, "frequency_cm-1": 39, "speed_km_per_s": 4.7, "lifetime_ps": 38, "percent_of_heat": 6.7}, {"branch": 2, "at": "q = (1/7, 0, 1/3)", "equivalent_wavevectors": 12, "frequency_cm-1": 35, "speed_km_per_s": 2.7, "lifetime_ps": 19, "percent_of_heat": 6.1}, {"branch": 2, "at": "q = (1/7, 0, 0)", "equivalent_wavevectors": 6, "frequency_cm-1": 27, "speed_km_per_s": 2.7, "lifetime_ps": 24, "percent_of_heat": 4.6}, {"branch": 1, "at": "q = (1/7, 0, 1/3)", "equivalent_wavevectors": 12, "frequency_cm-1": 31, "speed_km_per_s": 2.6, "lifetime_ps": 12, "percent_of_heat": 3.6}, {"branch": 1, "at": "q = (1/7, 0, 0)", "equivalent_wavevectors": 6, "frequency_cm-1": 20, "speed_km_per_s": 2.1, "lifetime_ps": 19, "percent_of_heat": 2.4}, {"branch": 2, "at": "q = (1/7, 1/7, 1/3)", "equivalent_wavevectors": 12, "frequency_cm-1": 48, "speed_km_per_s": 2.4, "lifetime_ps": 11, "percent_of_heat": 2.3}], "heat_capacity_weighted_anharmonic_linewidth_percent_of_frequency": 2.4, "cubic_forces_at_classical_thermal_displacements_percent_of_harmonic": 16, "four_phonon_percent_of_heat_carrying_phonons_scattering": 10, "tunnelling_percent_of_conductivity": 9}, "ground_state": {"method": "r²SCAN", "program": "dft", "energy_above_hull_meV_per_atom": 0, "magnetic_order": "ferromagnetic"}, "notes_on_the_results": {"notes": ["The conductivity would be 11% higher without four-phonon scattering, and unchanged in the relaxation-time approximation.", "Our own correction for the longest sound waves, which phono3py's mesh samples poorly, gives 17% of the conductivity.", "The grains' walls are taken to scatter every phonon. The conductivity in grains includes 0.30 W/(m K) of tunnelling, which was calculated again with the walls' scattering added to the modes' widths.", "Tunnelling isn't calculated again for the mean values without four-phonon scattering and with one isotope of each element, but is held at 0.30 W/(m K).", "By the fitted force constants, the lowest optical mode at Γ is 50 cm⁻¹, moving the atoms mostly perpendicular to c, with 47% of its kinetic energy on Ba (47% on Ba2), 28% on Pt and 22% on O (20% on O2); and the lowest mode of the waves that double the cell, at A, is 25 cm⁻¹, moving the atoms mostly perpendicular to c, with 43% of its kinetic energy on Ba (30% on Ba2 and 13% on Ba1), 38% on Pt and 17% on O (12% on O2). Under 40 cm⁻¹ the fit can be off by tens of cm⁻¹, and can hide a weak instability. A mode can be low because its atoms are heavy, so these shares needn't show which atom is held most loosely.", "A separate calculation of its harmonic spectrum, by frozen waves, found no imaginary mode at its own wavevectors.", "The remaining notes are on the crystal's structure and ground state.", "The Pt ions lie on a symmetry axis and, by a rough count from the net moment, may have their d level partly filled. Uniform strains that split it led to no clearly lower state, but no run started from a Jahn–Teller distortion that alternates from ion to ion. So r²SCAN could have missed a gap that needs such a distortion, or an order of the orbitals or charges.", "The ground state's Fermi level lies about 0.4 eV below a gap of about 1.9 eV, with 4 holes between them for every 30 atoms.", "The moments vanish in a run with spin–orbit coupling, so the magnetic order that is given may exist only without it."]}, "run_times": {"this_property": ["Drawing of randomly displaced supercells: 2 s on 4 vCPUs (AMD EPYC).", "r²SCAN single point, 48 runs (spin-polarised): from 72 s (90 atoms, 18 k-points) to 8.7 min (150 atoms, 36 k-points) on 16 vCPUs, summing to 2.4 h.", "phono3py and FourPhonon, phonon Boltzmann transport with three-phonon scattering and randomly sampled four-phonon processes, after a fit of force constants to given forces (30 atoms, 147 three-phonon q-points): 3.2 min on 16 vCPUs (AMD EPYC).", "Together these used 39 vCPU-hours."]}}